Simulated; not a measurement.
{"formula": "PrCoGa", "space_group": "Pnma", "property": "altermagnetism and spin splitting", "method": {"name": "r²SCAN", "program": "our DFT code", "known_error": "Its classing of a given order agreed with a second analysis for all 137 antiferromagnets in our tests, so it is as sure as the calculated order and structure."}, "notes": ["In the calculated order, spins are opposed in half of the Co–Co pairs at 3.28 Å and in half at 4.43 Å. The real crystal's pattern can be another.", "The class leaves out the moments of the 4f electrons that are held in the core, and so holds only while those have no order of their own.", "The remaining notes are on the crystal's structure and ground state.", "Pr is calculated as trivalent, with its 4f electrons held in the core, so their moment and levels are left out. Its PAW file is pslibrary's, regenerated with an added f projector that was set by agreement with VASP.", "r²SCAN puts the magnetic metals Cr, Fe and Co too low in energy beside many of their compounds, so one that has been made can seem unstable, most of all where that element is among its competing phases.", "A non-collinear magnetic order, of which none was calculated, may be lower.", "r²SCAN can give a metal moments that are too large, or that the real one lacks, and can choose the wrong order."], "caution": "The crystal's structure or ground state is in some doubt; see the notes after the results.", "values": {"is_altermagnet_without_4f_moments": false, "largest_spin_moment_within_a_sphere_without_4f_moments_μB": 1.59, "best_other_order_less_best_altermagnet_meV_per_magnetic_atom": -9.1}, "structure": {"cell": {"a": 7.616, "b": 4.611, "c": 6.777}, "sites": [["Pr", "4c", 0.0345, 0.25, 0.1832], ["Co", "4c", 0.3604, 0.25, 0.9298], ["Ga", "4c", 0.1862, 0.25, 0.6151]], "relaxed_in": "r²SCAN", "starting_structure": "a calculated one from the Materials Project"}, "ground_state": {"method": "r²SCAN", "program": "our DFT code", "energy_above_hull_meV_per_atom": 90, "magnetic_order_without_4f_moments": "antiferromagnetic"}, "notes_on_the_results": {"notes": ["It isn't an altermagnet, since a translation takes one spin's atoms to the other's, which makes the two spins' bands the same at every k-point. Of the orders that were searched, the best altermagnet lies 9.1 meV per Co higher. That compares the best order of each sort on the structure and k-points of the search's rougher runs, and so leaves out what each gains by relaxing.", "The remaining notes are on the crystal's structure and ground state.", "The crystal's relaxation moved far from the starting structure.", "Another structure of this formula, one from OQMD in space group P4/nmm, lies 41 meV per atom below the crystal.", "In its magnetic order, a distortion strains the crystal by up to 0.3% and shifts atoms by up to 0.03 Å, which is averaged out in the structure that is given."]}}